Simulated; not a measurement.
{"formula": "LaIrAs", "space_group": "P6_3/mmc", "property": "electric field gradients and quadrupole couplings", "method": {"name": "r²SCAN", "program": "dft", "known_error": "These runs use's own PAW data, which differ from the ground state's."}, "notes": ["The gradients are for atoms at rest. Vzz is the tensor's principal value of largest size. A coupling is the size of eQVzz/h, for the isotope's tabulated quadrupole moment Q (Stone, IAEA, INDC(NDS)-0833, 2021).", "Spin–orbit coupling is left out, which can move the gradients at and beside Ir. In our tests it moved some heavy elements' by next to nothing, and Bi's in Bi₂Se₃ by over half."], "caution": "Some of these results are doubtful; see the notes after them.", "values": {"sites": {"La": {"Vzz_1e21_V_per_m2": -5.35, "asymmetry": 0.0, "isotope": "139La", "quadrupole_coupling_size_MHz": 26.7, "highest_NQR_line_MHz": 5.72}, "Ir": {"Vzz_1e21_V_per_m2": 29.0, "asymmetry": 0.0, "Vzz_axis": "along c", "isotope": "191Ir", "quadrupole_coupling_size_MHz": 571, "highest_NQR_line_MHz": 286}, "As": {"Vzz_1e21_V_per_m2": -3.52, "asymmetry": 0.0, "isotope": "75As", "quadrupole_coupling_size_MHz": 26.5, "highest_NQR_line_MHz": 13.2}}}, "structure": {"cell": {"a": 4.258, "c": 8.483}, "sites": [["La", "2a", 0, 0, 0], ["Ir", "2c", "1/3", "2/3", 0.25], ["As", "2d", "1/3", "2/3", 0.75]], "relaxed_in": "r²SCAN", "starting_structure": "a calculated one from the Alexandria database"}, "ground_state": {"method": "r²SCAN", "program": "dft", "energy_above_hull_meV_per_atom": 92, "magnetic_order": "none"}, "notes_on_the_results": {"notes": ["By Löwdin's projections in the DFT code, Ir's d orbitals hold 8.16 electrons, and dxy + dx²−y² − (dxz + dyz)/2 − dz² is −0.17, with z along the axis of Vzz. These counts move charge from anions to cations, so they compare only between sites with like neighbours, and to about 0.03 electron. A positive imbalance makes Vzz more positive, but uneven p orbitals, which aren't counted, often outweigh it.", "The gradient at Ir is less sure than the known error says.", "At La and As, a coarser mesh of k-points may change the gradient by up to a quarter, or by 0.04 × 10²¹ V/m² where it is small.", "The remaining notes are on the crystal's structure and ground state.", "Another structure of this formula, one from the Materials Project in space group I4_1md, lies 36 meV per atom below the crystal."]}, "run_times": {"this_property": ["r²SCAN single point with electric field gradients (6 atoms, 3,610 k-points): 74 s on 4 vCPUs (Intel Xeon).", "r²SCAN single point with electric field gradients on a coarser k-mesh as a check (6 atoms, 1,800 k-points): 47 s on 4 vCPUs (Intel Xeon).", "r²SCAN single point (6 atoms, 864 k-points): 19 s on 4 vCPUs (Intel Xeon).", "Together these used 9.3 vCPU-minutes."]}}